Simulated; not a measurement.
{"formula": "Zr5Fe2", "space_group": "C2/c", "property": "altermagnetism and spin splitting", "method": {"name": "r²SCAN", "program": "dft", "known_error": "Its classing of a given order agreed with a second analysis for all 137 antiferromagnets in our tests, so it is as sure as the calculated order and structure."}, "notes": ["The remaining notes are on the crystal's structure and ground state.", "r²SCAN puts the magnetic metals Cr, Fe and Co too low in energy beside many of their compounds, so one that has been made can seem unstable, most of all where that element is among its competing phases."], "caution": "Some of these results are doubtful; see the notes after them.", "structure": {"cell": {"a": 14.936, "b": 5.905, "c": 6.321, "beta": 95.29}, "sites": [["Zr", "4e", 0, 0.0713, 0.25], ["Zr", "8f", 0.0931, 0.3854, 0.9162], ["Zr", "8f", 0.2193, 0.0674, 0.316], ["Fe", "8f", 0.1117, 0.2099, 0.5691]], "relaxed_in": "r²SCAN", "starting_structure": "a calculated one from the Alexandria database"}, "values": {"is_altermagnet": false, "largest_spin_moment_within_a_sphere_μB": 0.94, "best_other_order_less_best_altermagnet_meV_per_magnetic_atom": -2.4}, "ground_state": {"method": "r²SCAN", "program": "dft", "energy_above_hull_meV_per_atom": 136, "magnetic_order": "antiferromagnetic"}, "notes_on_the_results": {"notes": ["In the calculated order, spins are parallel out to 4.02 Å, and opposed in all of the Fe–Fe pairs at 4.18 Å and in all at 4.21 Å. The real crystal's pattern can be another.", "It isn't an altermagnet, since an inversion takes one spin's atoms to the other's, which makes the two spins' bands the same at every k-point. Of the orders that were searched, the best altermagnet lies within 4 meV per Fe of it, which is too close to rank. That compares the best order of each sort on the structure and k-points of the search's rougher runs, and so leaves out what each gains by relaxing.", "The remaining notes are on the crystal's structure and ground state.", "DFT often gives a metal weak moments that the real one lacks, so this one's may not be real."]}}